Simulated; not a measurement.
{"formula": "Sc2MoCr", "space_group": "P4mm", "property": "magnetocrystalline anisotropy and orbital moments", "method": {"name": "r²SCAN with spin–orbit coupling, in the projected form, by second variation, summed by tetrahedra", "program": "dft", "known_error": "On 20 ferromagnetic metals in our tests, given their measured structures and orders, it had the measured easy direction for 16 and the anisotropy constant within a factor of two for 10, but another order can reverse its sign. r²SCAN has no unique form for spins that can tilt. On 60 random magnets with small cells, in the DFT code but with smearing, older PAW data and coarser k-meshes, the spin–orbit part in its multicollinear form, which we trust less, differed from the projected form's by a median of 21%, and had the other sign for 6. In the projected form, second variation came within 10% of self-consistent runs for 56 of the 58 of those that had both."}, "notes": ["The anisotropy is for 0 K, and includes the dipolar energy. We haven't tested the orbital moments against measurements.", "An element's sites are numbered as they come in the structure.", "The remaining notes are on the crystal's structure and ground state.", "r²SCAN puts the magnetic metals Cr, Fe and Co too low in energy beside many of their compounds, so one that has been made can seem unstable, most of all where that element is among its competing phases.", "r²SCAN can give a metal moments that are too large, or that the real one lacks, and can choose the wrong order."], "structure": {"cell": {"a": 3.149, "c": 7.541}, "sites": [["Sc", "1a", 0, 0, 0], ["Sc", "1b", 0.5, 0.5, 0.3527], ["Mo", "1a", 0, 0, 0.5955], ["Cr", "1b", 0.5, 0.5, 0.7652]], "relaxed_in": "r²SCAN", "starting_structure": "a calculated one from the Alexandria database"}, "values": {"anisotropy_constant_MJ_per_m3": 0.14, "anisotropy_energy_meV_per_magnetic_atom": 0.066, "easy_axis": "c", "direction_is_clear_of_the_k_point_error": true, "orbital_moments_μB": {"spins along c": {"Sc2": 0.003, "Mo": -0.004, "Cr": -0.009}, "spins along a": {"Sc2": -0.002, "Mo": -0.004, "Cr": -0.014}}}, "ground_state": {"method": "r²SCAN", "program": "dft", "energy_above_hull_meV_per_atom": 184, "magnetic_order": "antiferromagnetic"}, "notes_on_the_results": {"notes": ["In the calculated order, spins are parallel out to 7.04 Å, and opposed in all of the Cr–Cr pairs at 7.54 Å and in all at 8.17 Å. The real crystal's pattern can be another.", "Spin–orbit coupling is added to the collinear state by second variation. In r²SCAN the spin moments within atomic spheres are Sc1 ±0.20, Sc2 ±0.13, Mo ±0.67, Cr ±1.52 μB. The magnetic atoms are taken to be those of Cr.", "The easy axis is c. Spins at right angles to it, along a, cost 0.066 meV per magnetic atom more, so K = 0.142 MJ/m³, to within about 0.016 from the k-points and how they are summed.", "In meV per magnetic atom, the energy along a less that along c is made of +0.068 from spin–orbit coupling in second variation with smearing, +0.010 from removing the smearing and −0.012 from the dipolar fields between the atoms (without a sample's shape). Half the change in each element's spin–orbit energy is Sc −0.017, Mo +0.051, Cr +0.033. That splits what two elements cause together equally between them, and would add up to the first part if second order were exact.", "Orbital moments are means over a site's atoms, projected on orthogonalised (Löwdin) atomic orbitals, in second variation, and positive where parallel to the atom's spin.", "The dipolar part is summed over the spin density of the run without spin–orbit coupling. It leaves out each atom's field on itself, taking an atom to be all the points that lie nearest to it. With touching spheres as the atoms, it would be −0.010 meV per magnetic atom, in place of −0.012.", "In its projected form, r²SCAN sees the spin density only along the direction that is being tested, so a tilt of the spins away from that direction has no exchange field.", "The finest k-mesh has 2,304 points. The directions' energies are summed on it by tetrahedra, which have no smearing but converge more slowly with the k-mesh. The density, the spin and orbital moments and the elements' shares have a Gaussian smearing of 0.1 eV. The PAW data and the cutoff, of 528 eV, are the defaults of the DFT code."]}, "run_times": {"this_property": ["r²SCAN single point (8 atoms, 288 k-points, spin-polarised): 30 s on 4 vCPUs (Intel Xeon).", "NumPy and SciPy, dipolar sum over the spin density: 3 s on 4 vCPUs (Intel Xeon).", "r²SCAN single point with force-theorem magnetic anisotropy, continued from the converged state (8 atoms, 288 k-points, 2,304-point k-mesh for the non-self-consistent bands, spin-polarised): 4.1 min on 4 vCPUs (Intel Xeon).", "Together these used 18 vCPU-minutes."]}}